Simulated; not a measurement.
{"fragment": "O3", "formula": "O3", "covered_by": "O*, 10 in the cell, or 9.8 a nm²", "face": "Ru(0001)", "about": "Part of a network of reactions for the thermal atomic layer deposition of Ru on itself. The slab was cut from the crystal at rev-vdW-DF2's lattice (a = 2.711, c = 4.276 Å), and is 6.4 Å thick, with its lowest 50% of atoms held. In rev-vdW-DF2's tests of this slab with Cl, CO and an adatom, a finer k-mesh than the energies' moved an energy of adsorption by up to 0.01 eV (0.5%), a wider cell (where the site was the same) by 0.01 eV (0.6%), and more held layers by 0.07 eV (3.3%), where the percentages are of those energies' mean size.", "method": "Plane-wave PAW DFT in our DFT code. rev-vdW-DF2 made the structures and vibrations, from starts that learned potentials proposed, and r²SCAN+rVV10, optB88-vdW and RPBE are single points on those structures. optB88-vdW is close kin to rev-vdW-DF2, so their agreement shows little. RPBE has no dispersion, so it binds large fragments too weakly, to the slab and to each other. A star marks what is adsorbed. Energies are electronic, with no zero-point energy unless they say so. PET-MAD ran with D3 dispersion. The slab is Ru64, with its lowest 32 atoms held, in a cell of 1.02 nm² by 22.5 Å, with a dipole correction. Its k-mesh is 2×2 shifted for structures and 3×3 shifted for energies, which are extrapolated from a Gaussian smearing of 0.2 eV. Each energy had a search for lower electronic states. rev-vdW-DF2's also tested for a magnet, and the other methods have spin only where it found one. In a bond or a structure the slab's atoms are marked (s) and the layer's (l), and z is from the slab's highest atom under the layer alone. Atoms count as bonded within 1.22 times the sum of their covalent radii plus 0.1 Å, and hollows of different stacking aren't told apart. Wavenumbers are with the slab held still, so by the reduced mass the stretch of a bond to one of its atoms is too low, by up to about half where that atom is much the lighter. The layer is held still too, so the stretch of a heavy atom's bond to one of its light atoms can be several times too low. The layer's copies are spectators, and whatever the equation names is added to them. Every structure has that same count, which stay whole on the slab but are arranged anew, and its energy is taken against the layer alone, as its own search arranged it, which needn't be the lowest way. What is added can squeeze the spectators into the rest of a small cell, which can cost more than on a wide face at this coverage. Only a metal atom that is added, bare or in a complex, may bond to spectators, and not if one of its ligands is their like. Any other bond to one counts as another species, and so as another step. Whether such a layer would form, or last at a process's temperature, isn't tested here.", "the_layer_alone_in_rev-vdW-DF2": {"copies_by_their_bonds": {"O to 3 Ru": 10}}, "known_errors": ["Against 9 binding energies of H, O and small molecules on Ru, Rh and Ir, derived from measurements, the mean absolute error was 0.33 eV (29% of the mean size) in rev-vdW-DF2, 0.49 (43%) in r²SCAN+rVV10, 0.33 (29%) in optB88-vdW and 0.29 (25%) in RPBE. In rev-vdW-DF2, all of them were too strong. RPBE's error is mostly that of NH₃ and two alkanes, which it binds too weakly or not at all. In rev-vdW-DF2, 7 differences between them of over 0.2 eV (0.61 on average) were 25% off, and 100% had the right sign. So rev-vdW-DF2 missed our pass mark (0.2 eV and 25%, with differences under 50% off and 85% right in sign). Trends between faces are barely tested. No measured case had a halogen, a precursor or a large ligand, or was on Mo or a compound.", "That check is of clean faces. Among spectators only two values were checked, water's binding among O on Ru and CO's barrier to burning among O on Rh (with 0.44 of a layer, against the measured 0.5), and the mean absolute error was 0.18 eV (20% of the mean size) in rev-vdW-DF2, 0.33 (37%) in r²SCAN+rVV10, 0.18 (21%) in optB88-vdW and 0.27 (30%) in RPBE. These are too few for a pass.", "A lower arrangement may exist. A fragment that is no step's reactant has seldom had such a start.", "Of 161 random states and tops on covered faces, a search twice as long from another seed found one lower by over 0.1 eV for 29 (18%), by 1.12 eV at most, and only a higher one for 25. It found one for 1 of the 2 that had none.", "In 14 random cases with no spin in the narrower cells, VASP's r²SCAN+rVV10 gave the saddles' heights over their two ends within 0.008 eV of this program's on average (1.0% of their mean size), and 0.04 eV at worst."], "search": "The learned potential PET-MAD relaxed 56 starts, and then 32 changes to the lowest. The starts brought the free molecule down onto the layer or into a hole in it, so a lower form may lie behind a barrier. Some were set aside, as it broke up (40 starts). Another learned potential relaxed the lowest again. DFT relaxed 4 of the proposed structures.", "reaction": "O3(g) → O3*", "its_energy_eV": {"covered": {"rev-vdW-DF2": -2.65, "r²SCAN+rVV10": -3.03, "optB88-vdW": -2.68, "RPBE": -1.53, "range": "1.50 eV, 61% of their mean size (0.38 eV without RPBE)", "signs": "agree"}}, "in_rev-vdW-DF2": {"bonded": "O to 1 Ru; O to 2 Ru", "bonds_to_the_slab_Å": {"O1–Ru(s)": [1.97], "O3–Ru(s)": [2.09, 2.09]}, "own_bonds_Å": {"O1–O2": 1.39, "O2–O3": 1.46}, "bader_charge_e": -0.78, "bader_charges_e": {"O1": -0.37, "O2": 0.04, "O3": -0.45}, "work_function_eV": {"the_layer_alone": 6.38, "with_it": 6.55}, "wavenumbers_cm-1": "123 156 159 308 370 387 443 618 813", "to_the_nearest_spectators_Å": ["O3–O(l) 2.82", "O3–O(l) 2.83", "O1–O(l) 3.13"], "structure_Å": "O1 0.00 0.00 1.85; O2 0.01 1.20 2.54; O3 0.00 2.34 1.63; Ru(s) 0.01 0.05 -0.12; Ru(s) -1.28 2.36 -0.02; Ru(s) 1.28 2.36 -0.03; O(l) 2.68 3.10 1.17; O(l) -2.68 3.10 1.18; O(l) -2.67 -1.49 1.19"}, "notes": ["On the clean face it relaxed to O2* + O*."], "doubts": ["Some of these results are doubtful; see the notes after them."], "notes_on_the_results": {"doubts": ["In rev-vdW-DF2 3 of 4 starts of O3* didn't stay as they were. The lowest of those became O2* + O*, 1.91 eV below the given state, which may be short-lived.", "On PET-MAD 40 of 56 starts of O3* broke up, so it may split where it reaches the slab, as most of those starts put it in a ready hole in the layer. Its state is only the lowest that stayed whole."]}, "run_times": ["a search for a fragment's layers with the learned potential PET-MAD (82 atoms): 707 s on 16 vCPUs (AMD EPYC).", "anneals by molecular dynamics, and relaxations with a learned potential, and not DFT (74 atoms): 107 s on one shared H100.", "relaxations with a learned potential, and not DFT, 2 runs (74 to 77 atoms): 1 to 2 s each on one shared H100.", "rev-vdW-DF2 relaxation of a slab in our DFT code, 8 runs (74 to 77 atoms): 36 to 310 s each on 16 vCPUs (AMD EPYC, Intel Xeon).", "rev-vdW-DF2 single point on a slab in our DFT code, with a search for lower electronic states, 6 runs (74 to 77 atoms): 18 to 1,337 s each on 16 vCPUs (AMD EPYC, Intel Xeon).", "a search for a fragment's poses with the learned potential PET-MAD (67 atoms): 125 s on 16 vCPUs (AMD EPYC).", "a search for a fragment's poses among spectators with the learned potential PET-MAD (77 atoms): 369 s on 16 vCPUs (AMD EPYC).", "r²SCAN+rVV10 single point on a slab in our DFT code, with a search for lower electronic states, 4 runs (74 to 77 atoms): 116 to 340 s each on 16 vCPUs (AMD EPYC).", "optB88-vdW single point on a slab in our DFT code, with a search for lower electronic states, 4 runs (74 to 77 atoms): 38 to 198 s each on 16 vCPUs (AMD EPYC).", "RPBE single point on a slab in our DFT code, with a search for lower electronic states, 4 runs (74 to 77 atoms): 33 to 226 s each on 16 vCPUs (AMD EPYC, Intel Xeon).", "rev-vdW-DF2 force constants of an adsorbate by finite differences in our DFT code (77 atoms): 410 s on 16 vCPUs (Intel Xeon).", "rev-vdW-DF2 relaxation with a molecule's height held in our DFT code, with the learned potential PET-MAD choosing the steps, 2 runs (77 atoms): 115 to 406 s each on 16 vCPUs (AMD EPYC, Intel Xeon)."]}